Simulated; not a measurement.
{"formula": "RbPSe6", "space_group": "Pca2_1", "property": "the gap and the moments in HISS, a hybrid with two range separations", "method": {"name": "a middle-range hybrid, starting from the crystal as relaxed in r²SCAN+rVV10", "program": "dft", "run_in": "HISS", "in_general": "HISS has exact exchange only at middle range (Lucero et al., 2012). Spin–orbit coupling and zero-point motion are left out. Allowing for those, in our tests it usually beat HSE06 in main-group semiconductors above 1.5 eV (tetrahedral ones mostly within 0.3), copper and silver halides, and wide-gap ionic crystals, though there it stays too narrow. Narrower gaps were too wide, and transition-metal oxides' by up to 3 eV. The DFT code gives the levels and the moments, and our own scripts find the band edges among them.", "caveats": ["The authors of HISS fitted its three parameters partly to the band gaps of a small set of solids, and this crystal may have been among them."]}, "notes": ["The DFT code calculated the crystal as relaxed in r²SCAN+rVV10, with no atom moved, in HISS, which has exact exchange only at middle range, on PBE: at most 36%, where two electrons are 0.8 Å apart, and none where they meet or are far apart."], "values": {"band_gap_by_HISS_in_eV": 3.01, "excess_of_the_least_direct_gap_over_the_band_gap_by_HISS_in_eV": 0.03}, "structure": {"cell": {"a": 11.792, "b": 6.852, "c": 11.414}, "sites": [["Rb", "4a", 0.1317, 0.185, 0], ["P", "4a", 0.1659, 0.7714, 0.3091], ["Se", "4a", 0.0833, 0.6735, 0.1348], ["Se", "4a", 0.1051, 0.2559, 0.6889], ["Se", "4a", 0.1246, 0.0749, 0.3384], ["Se", "4a", 0.1297, 0.9327, 0.6098], ["Se", "4a", 0.1354, 0.5629, 0.4477], ["Se", "4a", 0.1456, 0.7352, 0.7798]], "relaxed_in": "r²SCAN+rVV10", "starting_structure": "a measured one from the Crystallography Open Database"}, "notes_on_the_results": {"notes": ["Band gap (HISS): 3.01 eV, indirect, from Γ to a point near k = (0.35, 0.13, 0.04). At their nearest, the two edges' k-points lie 0.22 Å⁻¹ apart. The least direct gap is 3.04 eV, at the zone-boundary point k = (0.5, 0, 0). r²SCAN+rVV10's own gap is 2.11 eV, from a point near k = (0.5, 0.09, 0.27) to the zone-boundary point k = (0.5, 0, 0), and its least direct gap is 2.13 eV. Here k is in the reciprocal axes of the conventional cell."]}, "run_times": {"this_calculation": ["HISS single point with band energies (32 atoms, 8 k-points, bands at 7 k-points): 5.2 min on 32 vCPUs (AMD EPYC)."]}}